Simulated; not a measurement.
{"formula": "Sr4Al5Ge6", "space_group": "Cmc2_1", "property": "orbital make-up of the electronic states", "method": {"name": "r²SCAN, with Löwdin's projections of the states", "program": "our DFT code", "known_error": "In our tests on 61 crystals, our DFT code and VASP agreed within 0.05 eV on a centre and 1 point on a share nine times in ten, but another choice of orbitals often changes a share by 10 to 60% of itself, and typically moves a centre by 0.1 eV, or by 0.3 for an early metal's d and 0.7 for a metal's p."}, "notes": ["Our DFT code projects the states on free atoms' orbitals, made orthogonal by Löwdin's method, and our own script averages over energy, so counts and shares are approximate.", "A shell's centre is the mean energy of the middle 80% of its filled states, over all its element's atoms, and its marks are the means around their 10% and 90% points. Its count includes its share of the bonds, so a formally empty shell has one too.", "Energies are from the Fermi level, and states are counted down to −17 eV. A shell may have gaps between its marks, so its centre is a mean and needn't be a level. Weight in a distant band can pull a mark far out, and the centre too.", "Densities of states are of both spins, and are converged to about 5%, except beside narrow peaks and in dips. Those at the Fermi level are averaged over about 0.1 eV, so beside a steep edge they take in its tail.", "The rest of the states lies in shells that aren't named, such as most elements' outer s, or in no orbital, as between the atoms. Most metals' empty p shells aren't projected on, so their neighbours' counts and shares take in part of that weight.", "The empty d shell of Sr is projected on for the shares, and not for the counts.", "The d shell of Sr is wide enough to take in part of the neighbours' states, so its weight at the Fermi level can be too high."], "structure": {"cell": {"a": 4.453, "b": 19.733, "c": 16.253}, "sites": [["Sr", "4a", 0, 0.0073, 0], ["Sr", "4a", 0, 0.0233, 0.2623], ["Sr", "4a", 0, 0.1744, 0.8111], ["Sr", "4a", 0, 0.1769, 0.4449], ["Al", "4a", 0, 0.144, 0.1282], ["Al", "4a", 0, 0.2923, 0.1292], ["Al", "4a", 0, 0.3528, 0.7624], ["Al", "4a", 0, 0.3565, 0.4894], ["Al", "4a", 0, 0.4252, 0.184], ["Ge", "4a", 0, 0.1234, 0.6246], ["Ge", "4a", 0, 0.2139, 0.9993], ["Ge", "4a", 0, 0.2161, 0.2571], ["Ge", "4a", 0, 0.4298, 0.6279], ["Ge", "4a", 0, 0.4323, 0.8905], ["Ge", "4a", 0, 0.4395, 0.357]], "relaxed_in": "r²SCAN", "starting_structure": "a calculated one from the Alexandria database"}, "values": {"filled_shells": {"Al 3p": {"electrons_per_atom": 2.0, "centre_eV": -4.44, "lower_mark_eV": -9.7, "upper_mark_eV": -1.4}, "Ge 4s": {"electrons_per_atom": 1.4, "centre_eV": -8.61, "lower_mark_eV": -10.4, "upper_mark_eV": -3.9}, "Ge 4p": {"electrons_per_atom": 3.4, "centre_eV": -2.74, "lower_mark_eV": -5.8, "upper_mark_eV": -1.0}}, "states_at_the_fermi_level_per_eV_per_atom": 0.26, "mean_states_per_eV_per_atom_in_ranges_from_the_fermi_level": {"−1.5 to 0 eV": 0.3, "−0.3 to 0 eV": 0.23, "0 to 0.3 eV": 0.27, "0 to 1.5 eV": 0.38}, "shares_at_the_fermi_level_percent": {"Ge 4p": 28, "Sr 4d": 21, "Al 3p": 21, "Ge 4s": 8, "the rest": 22}, "states_at_the_fermi_level_per_eV_per_atom_of_its_element": {"Sr 4d": 0.2, "Al 3p": 0.16, "Ge 4s": 0.052, "Ge 4p": 0.18}}, "ground_state": {"method": "r²SCAN", "program": "our DFT code", "energy_above_hull_meV_per_atom": 79, "magnetic_order": "none"}, "notes_on_the_results": {"notes": ["Within 1.5 eV of the Fermi level the density of states, per eV and atom and averaged over about 0.1 eV, is highest (0.55) at +1.00 eV. Within 1.5 eV of the Fermi level it is lowest (0.17) at −0.55 eV."]}, "run_times": {"this_property": ["Our DFT code, r²SCAN single point with density of states, 2 runs (30 atoms, 192 k-points, 900-point k-mesh for the density of states): 14 to 18 min each on 16 vCPUs (Intel Xeon).", "Of these, the runs added for the analysis of the shells (methods run: r²SCAN) used 3.8 vCPU-hours.", "Of these, the runs added for the analysis of the Fermi level (methods run: r²SCAN) used 4.8 vCPU-hours.", "A calculation may also rest on runs that weren't added for it."]}}